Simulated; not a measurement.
{"property": "segregation of a dopant, solute or vacancy to a planar fault", "host": "Ru", "host_structure": "hcp", "fault": "I2 stacking fault on (0 0 0 1)", "guest": "Ti on a site of Ru", "series": ["Guests on sites of Ru at the I2 stacking fault on (0 0 0 1) in hcp Ru"], "definition": "A segregation energy is that of the cell with the guest at a site, less that with it at the reference, 11.8 Å from the fault's middle. A negative one means that the fault binds the guest.", "method": "r²SCAN, with plane waves and PAW, in a fixed periodic cell of 144 sites, in which the faults lie 26 Å apart and the guest 9.4 Å from its images. The learned potential PET-MAD, which knows no charge, relaxed 15 starts, with the guest or its neighbours pushed off each site. r²SCAN relaxed every atom, from each ideal site, keeping each start's symmetry. The plane waves faded out smoothly about a cutoff of 450 eV, with Gaussian smearing of 0.2 eV, and energies are taken to zero width. It was relaxed on 4×4×1 k-points, and its energy is on 7×7×2. The DFT code's search for lower electronic states ran on each final structure, on the coarser mesh, and included magnetic ones. PBEsol and RPBE repeated the main sites as single points on r²SCAN's structures, at 360 and 360 eV. The structures were scaled by 0.996 for PBEsol and 1.011 for RPBE, which brings the pure host to that functional's own volume. There is no spin–orbit coupling, and no vibration or temperature. Neighbours are listed out to 3.22 Å, or to 1.22 times the nearest one's distance if that is more.", "known_errors": "No segregation energy has been checked directly. The changes that they imply in an intrinsic fault's energy missed their check against four measured alloys of Cu and Ag, with 5 to 10% of solute: all fell, as measured, but the median error was 75% (8 mJ/m²), and the three of Cu fell too far. Wider or longer cells, or denser k-meshes, moved the energies of ten substitutional solutes in nonmagnetic elemental metals by 0.005 eV (5%) on average, and at most by 0.02. Larger cells weren't tried in compounds. A search with three times the starts and no symmetry changed one of 13 cases drawn at random, none of them an interstitial, by over 0.01 eV. That was Ni in TiN, by 0.06, which can leave its site in several directions. A metal's expansion is an estimate, corrected by the finer mesh's stress and a guessed stiffness, and can differ by 0.05 Å from its relaxed structure's.", "segregation_energy_on_the_site_nearest_the_fault's_middle_eV": {"r2SCAN": -0.259, "PBEsol": -0.241, "RPBE": -0.236}, "sites": [{"height_ang": -1.11, "segregation_energy_eV": {"r2SCAN": -0.259, "PBEsol": -0.241, "RPBE": -0.236}, "r2SCAN": {"without_the_guest": {"stacking": "cubic", "neighbours_ang": "3 Ru at 2.643, 6 Ru at 2.704, 3 Ru at 2.720", "bader_charge_e": -0.01}, "neighbours_ang": "1 Ru at 2.680, 2 Ru at 2.692, 2 Ru at 2.715, 1 Ru at 2.730, 4 Ru at 2.740, 2 Ru at 2.745", "move_off_the_site_ang": 0.05, "bader_charge_e": 1.46, "segregation_on_the_coarser_mesh_eV": -0.243}}, {"height_ang": -3.25, "segregation_energy_eV": {"r2SCAN": -0.052, "PBEsol": -0.044, "RPBE": -0.047}, "r2SCAN": {"without_the_guest": {"stacking": "hexagonal", "neighbours_ang": "3 Ru at 2.627, 3 Ru at 2.643, 6 Ru at 2.704", "bader_charge_e": 0.01}, "neighbours_ang": "1 Ru at 2.659, 3 Ru at 2.670, 2 Ru at 2.675, 6 Ru at 2.712", "move_off_the_site_ang": 0.04, "bader_charge_e": 1.46, "segregation_on_the_coarser_mesh_eV": -0.061}}, {"height_ang": -5.36, "segregation_energy_eV": {"r2SCAN": -0.001}, "r2SCAN": {"without_the_guest": {"stacking": "hexagonal", "neighbours_ang": "3 Ru at 2.627, 3 Ru at 2.648, 6 Ru at 2.704", "bader_charge_e": 0.0}, "neighbours_ang": "3 Ru at 2.637, 3 Ru at 2.676, 6 Ru at 2.716", "move_off_the_site_ang": 0.01, "bader_charge_e": 1.45, "segregation_on_the_coarser_mesh_eV": -0.01}}, {"height_ang": -9.63, "segregation_energy_eV": {"r2SCAN": 0.005}, "r2SCAN": {"without_the_guest": {"stacking": "hexagonal", "neighbours_ang": "6 Ru at 2.643, 6 Ru at 2.704", "bader_charge_e": 0.0}, "neighbours_ang": "3 Ru at 2.661, 3 Ru at 2.665, 6 Ru at 2.717", "move_off_the_site_ang": 0.01, "bader_charge_e": 1.45, "segregation_on_the_coarser_mesh_eV": 0.003}}, {"height_ang": -11.76, "role": "the reference", "stands_at_eV": 0.0, "r2SCAN": {"without_the_guest": {"stacking": "hexagonal", "neighbours_ang": "6 Ru at 2.641, 6 Ru at 2.704", "bader_charge_e": 0.0}, "neighbours_ang": "3 Ru at 2.656, 3 Ru at 2.666, 6 Ru at 2.716", "move_off_the_site_ang": 0.01, "bader_charge_e": 1.45}}], "change_in_the_fault's_energy_for_each_percent_of_those_sites_mJ_per_m2": {"about": "It's an estimate for dilute guests spread at random, with no segregation. One part sums the energies on the 6 atomic planes of Ru nearest the fault, and is uncertain by about 0.8, from the reference alone. The other is from the fault's own stress, as each per cent changes the lattice by +0.046%, taken as alike along all axes.", "r2SCAN": -14.2, "its_parts": {"from_the_sites": -15.8}}, "relaxation_volume_at_the_reference_from_the_cell's_pressure_r2SCAN_ang3": 1.9, "clean_fault_r2SCAN": {"energy_mJ_per_m2": 661, "expansion_along_the_normal_ang": 0.08, "volume_for_each_site_ang3": 13.54}, "perfect_crystal_r2SCAN": {"space_group": "P6_3/mmc (194)", "unstrained_cell_to_which_the_indices_refer": {"a_ang": 2.704, "b_ang": 2.704, "c_ang": 4.263, "alpha": 90.0, "beta": 90.0, "gamma": 120.0}, "bulk_modulus_at_fixed_shape_and_sites_GPa": 338}, "structures_r2SCAN": {"about": "The atoms are those nearest the guest, in Å from it, with z along the fault's normal.", "cell_ang": [[8.113, -4.684, 0.0], [0.0, 9.368, 0.0], [-1.352, -0.781, 25.654]], "at_a_height_of_-1.11_ang": ["Ti 0.000 0.000 0.000", "Ru -1.337 -0.772 -2.191", "Ru 0.015 1.570 -2.187", "Ru 1.367 -0.772 -2.187", "Ru 0.024 -1.583 2.206", "Ru -1.359 0.812 2.206", "Ru 1.398 0.807 2.202", "Ru -1.373 -2.368 -0.043", "Ru -2.737 -0.005 -0.043", "Ru 1.384 -2.367 -0.043", "Ru -1.358 2.382 -0.043", "Ru 1.367 2.380 -0.043", "Ru 2.744 -0.007 -0.043", "Ru -2.666 -1.539 2.177", "Ru 0.015 -3.101 -2.170", "Ru -2.678 1.564 -2.170", "Ru 2.709 -1.540 2.174", "Ru 0.021 3.116 2.174", "Ru 2.710 1.565 -2.172", "Ru 0.014 0.008 -4.283", "Ru -1.341 -0.774 4.322", "Ru 0.012 1.568 4.323", "Ru 1.364 -0.774 4.323", "Ru -1.310 -3.879 2.188", "Ru -4.015 0.805 2.188", "Ru 1.356 -3.881 2.186", "Ru -2.683 3.115 2.186", "Ru -4.048 -2.337 -0.050", "Ru -1.336 3.913 -2.186", "Ru 2.721 -3.114 -2.186"], "at_the_reference": ["Ti 0.000 0.000 0.000", "Ru 0.001 -1.569 2.143", "Ru -1.358 0.785 2.143", "Ru 1.358 0.784 2.144", "Ru 1.353 0.781 -2.159", "Ru -0.003 -1.569 -2.157", "Ru -1.360 0.782 -2.157", "Ru -1.364 -2.347 -0.008", "Ru -2.715 -0.008 -0.008", "Ru 1.351 2.357 -0.007", "Ru 2.716 -0.009 -0.007", "Ru 1.367 -2.348 -0.007", "Ru -1.350 2.357 -0.007", "Ru -2.701 -1.559 2.118", "Ru 2.700 -1.560 2.119", "Ru -0.001 3.118 2.119", "Ru 2.695 -1.561 -2.133", "Ru -0.005 3.114 -2.133", "Ru -2.703 -1.561 -2.133", "Ru 0.002 0.001 4.240", "Ru -0.003 -0.002 -4.251", "Ru -1.350 -3.904 2.126", "Ru 1.349 -3.904 2.127", "Ru -4.056 0.783 2.126", "Ru -2.706 3.121 2.127", "Ru 2.702 3.119 -2.140", "Ru 4.052 0.781 -2.140", "Ru 1.346 -3.906 -2.140", "Ru -2.710 3.119 -2.140", "Ru 0.001 -4.682 -0.007"]}, "run_times": ["r²SCAN relaxation of the perfect crystal, in the DFT code (2 atoms): 19 s on 8 vCPUs (AMD EPYC).", "r²SCAN relaxation of a fault, with single points of it and of the perfect crystal, in the DFT code (12 atoms): 246 s on 16 vCPUs (AMD EPYC).", "a search of a guest's sites and forms on the learned potential PET-MAD (144 atoms): 38 s on 16 vCPUs (Intel Xeon).", "r²SCAN runs of the wide cell without a guest, in the DFT code, 2 runs (144 atoms): 131 to 395 s each on 16 vCPUs (AMD EPYC).", "r²SCAN relaxation and single point of a guest at one site, in the DFT code, 5 runs (144 atoms): 2,189 to 3,386 s each on 16 vCPUs (AMD EPYC).", "PBEsol search for the perfect crystal's volume, in the DFT code (2 atoms): 7 s on 8 vCPUs (AMD EPYC).", "PBEsol single points on r²SCAN's structures, in the DFT code, 3 runs (144 atoms): 711 to 771 s each on 16 vCPUs (AMD EPYC).", "RPBE search for the perfect crystal's volume, in the DFT code (2 atoms): 9 s on 8 vCPUs (AMD EPYC).", "RPBE single points on r²SCAN's structures, in the DFT code, 3 runs (144 atoms): 752 to 1,095 s each on 16 vCPUs (AMD EPYC)."]}